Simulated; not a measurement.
{"series": "On amorphous SiO₂ with 4.1 F per nm², HL hands one L to one Si atom, and leaves with one of the surface's halogen atoms", "what_changes": "the ligand L", "about": "These values are gathered from the members' own records, and the series may have further members that aren't given here. A pair of members is compared in the methods that have both. The methods disagree on it if two put it in opposite orders, each by more than any stated margin, and it's otherwise too close to tell if one is within that margin. Signs are counted likewise. A percentage is null where the mean size is within the margin. Agreement between methods doesn't show that they're right.", "quantities": [{"quantity": "the barrier from the lowest earlier minimum on the surface to the saddle, in eV", "methods_and_checks": [{"for": ["Br", "Cl", "HCOO", "I", "acac"], "about": "A model of a step in thermal atomic layer etching. Materials and reagents are varied systematically, so this pair needn't be a known or workable etch. A star marks what is bound to the surface. Each gas is the one written molecule, though some would condense or form dimers, as those of Al and Ga do strongly. Plane-wave PAW DFT on slabs in the DFT code, with no zero-point terms. A learned potential proposed the structures, r²SCAN+rVV10 converged them, and any other method is a single point on those. This sort missed our check against the temperatures at which chlorosilanes begin to exchange Cl for F on fluoride powders, which tests only an order. Over 14 cases, the path's highest point over the free reagent in r²SCAN+rVV10 put 16 of 22 like pairs (73%) in the measured order, where the mark was 75% and chance gives 50%. No other reagent or sort of surface was tested. Si(CH₃)₄, which doesn't react, lay above SiCl₄ on 5 of the 5 fluorides that have both values, where the mark was 5 of 6. No single step's measured barrier was found. RPBE has no dispersion term, so can put a state that dispersion binds, as it does a large adsorbed molecule, far too high. The methods' agreement is therefore also counted without it. A value “on a cluster” is a hybrid's on the slab, corrected to the named method on a cluster that is cut from it, and so isn't independent of that hybrid's. A search with twice the effort and another seed led DFT to a highest saddle or a product over 0.1 eV lower in 8 of 28 repeated cases (by up to 1.19 eV), and to another sort of outcome in 3. On bare oxides alone, it found a lower one in 4 of 7. "}, {"for": ["hfac"], "about": "A model of a step in thermal atomic layer etching. Materials and reagents are varied systematically, so this pair needn't be a known or workable etch. A star marks what is bound to the surface. Each gas is the one written molecule, though some would condense or form dimers, as those of Al and Ga do strongly. Plane-wave PAW DFT on slabs in the DFT code, with no zero-point terms. A learned potential proposed the structures, r²SCAN+rVV10 converged them, and any other method is a single point on those. This sort missed our check against the temperatures at which chlorosilanes begin to exchange Cl for F on fluoride powders, which tests only an order. Over 14 cases, the path's highest point over the free reagent in r²SCAN+rVV10 put 16 of 22 like pairs (73%) in the measured order, where the mark was 75% and chance gives 50%. No other reagent or sort of surface was tested. Si(CH₃)₄, which doesn't react, lay above SiCl₄ on 5 of the 5 fluorides that have both values, where the mark was 5 of 6. No single step's measured barrier was found. RPBE has no dispersion term, so can put a state that dispersion binds, as it does a large adsorbed molecule, far too high. The methods' agreement is therefore also counted without it. A search with twice the effort and another seed led DFT to a highest saddle or a product over 0.1 eV lower in 8 of 28 repeated cases (by up to 1.19 eV), and to another sort of outcome in 3. On bare oxides alone, it found a lower one in 4 of 7. "}], "members": [{"member": "Br", "note": "F* + HBr → Br* + HF. H goes to a terminal F of the same Si atom. It's on the prepared surface, which can rebuild to a lower form. Its own record lists a doubt.", "r²SCAN+rVV10": 1.9, "CCSD(T) on a cluster": 2.22, "HSE06-D3(BJ)": 1.94, "rev-vdW-DF2": 1.8, "RPBE": 1.64, "ωB97M-V": 2.05}, {"member": "Cl", "note": "F* + HCl → Cl* + HF. H goes to a terminal F of the same Si atom. It's on the prepared surface, which can rebuild to a lower form. Its own record lists a doubt.", "r²SCAN+rVV10": 1.86, "CCSD(T) on a cluster": 2.19, "HSE06-D3(BJ)": 1.96, "rev-vdW-DF2": 1.8, "RPBE": 1.71, "ωB97M-V": 2.01}, {"member": "HCOO", "note": "F* + HCOOH → HCOO* + HF. H goes to a terminal F of the same Si atom. In r²SCAN+rVV10 this path's own products lie 0.1 eV above the saddle. It's on the prepared surface, which can rebuild to a lower form. Its own record lists a doubt.", "r²SCAN+rVV10": 1.03, "CCSD(T) on a cluster": 1.25, "HSE06-D3(BJ)": 1.09, "rev-vdW-DF2": 1.0, "RPBE": 0.94, "ωB97M-V": 1.14}, {"member": "I", "note": "F* + HI → I* + HF. H goes to a terminal F of the same Si atom. It's on the prepared surface, which can rebuild to a lower form. Its own record lists a doubt.", "r²SCAN+rVV10": 1.95, "CCSD(T) on a cluster": 2.29, "HSE06-D3(BJ)": 1.99, "rev-vdW-DF2": 1.82, "RPBE": 1.57, "ωB97M-V": 2.11}, {"member": "acac", "note": "F* + Hacac → acac* + HF. acac is acetylacetonate. H goes to a terminal F of the same Si atom. No path was converged up to one of its minima, so a higher saddle may lie there. It's on the prepared surface, which can rebuild to a lower form. Its own record lists a doubt.", "r²SCAN+rVV10": 1.06, "CCSD(T) on a cluster": 1.22, "HSE06-D3(BJ)": 1.17, "rev-vdW-DF2": 1.08, "RPBE": 1.01, "ωB97M-V": 1.07}, {"member": "hfac", "note": "F* + Hhfac → hfac* + HF. hfac is hexafluoroacetylacetonate. H goes to a terminal F of the same Si atom. In r²SCAN+rVV10 this path's own products lie 0.3 eV above the saddle. It's on the prepared surface, which can rebuild to a lower form. Its own record lists a doubt.", "r²SCAN+rVV10": 1.28, "HSE06-D3(BJ)": 1.32, "rev-vdW-DF2": 1.28, "RPBE": 1.4, "ωB97M-V": 1.36}], "agreement": {"margin": 0.03, "all methods but CCSD(T) on a cluster and RPBE": {"on_each_member's_sign": {"agree": 6, "disagree": 0}, "on_each_pair's_order": {"agree": 11, "disagree": 1, "too_close_to_tell": 3}}, "all methods": {"on_each_member's_sign": {"agree": 6, "disagree": 0}, "on_each_pair's_order": {"agree": 11, "disagree": 4}}, "HSE06-D3(BJ) against r²SCAN+rVV10": {"on_each_member's_sign": {"agree": 6, "disagree": 0}, "on_each_pair's_order": {"agree": 12, "disagree": 0, "too_close_to_tell": 3}, "mean_difference": 0.065, "mean_absolute_difference_as_percent_of_the_mean_size": 4.3, "mean_absolute_difference_in_changes_between_members_as_percent_of_their_mean_size": 7.1}, "rev-vdW-DF2 against r²SCAN+rVV10": {"on_each_member's_sign": {"agree": 6, "disagree": 0}, "on_each_pair's_order": {"agree": 11, "disagree": 0, "too_close_to_tell": 4}, "mean_difference": -0.05, "mean_absolute_difference_as_percent_of_the_mean_size": 3.7, "mean_absolute_difference_in_changes_between_members_as_percent_of_their_mean_size": 14.0}, "ωB97M-V against r²SCAN+rVV10": {"on_each_member's_sign": {"agree": 6, "disagree": 0}, "on_each_pair's_order": {"agree": 14, "disagree": 0, "too_close_to_tell": 1}, "mean_difference": 0.11, "mean_absolute_difference_as_percent_of_the_mean_size": 7.3, "mean_absolute_difference_in_changes_between_members_as_percent_of_their_mean_size": 13.0}, "RPBE against r²SCAN+rVV10": {"on_each_member's_sign": {"agree": 6, "disagree": 0}, "on_each_pair's_order": {"agree": 11, "disagree": 3, "too_close_to_tell": 1}, "mean_difference": -0.135, "mean_absolute_difference_as_percent_of_the_mean_size": 11.6, "mean_absolute_difference_in_changes_between_members_as_percent_of_their_mean_size": 41.4}, "CCSD(T) on a cluster against r²SCAN+rVV10": {"on_each_member's_sign": {"agree": 5, "disagree": 0}, "on_each_pair's_order": {"agree": 8, "disagree": 0, "too_close_to_tell": 2}, "mean_difference": 0.274, "mean_absolute_difference_as_percent_of_the_mean_size": 17.6, "mean_absolute_difference_in_changes_between_members_as_percent_of_their_mean_size": 17.5}}}, {"quantity": "the largest rise on the whole way from the reactants to the products, any desorption included, in eV", "methods_and_checks": [{"for": ["Br", "Cl", "HCOO", "I", "acac"], "about": "A model of a step in thermal atomic layer etching. Materials and reagents are varied systematically, so this pair needn't be a known or workable etch. A star marks what is bound to the surface. Each gas is the one written molecule, though some would condense or form dimers, as those of Al and Ga do strongly. Plane-wave PAW DFT on slabs in the DFT code, with no zero-point terms. A learned potential proposed the structures, r²SCAN+rVV10 converged them, and any other method is a single point on those. This sort missed our check against the temperatures at which chlorosilanes begin to exchange Cl for F on fluoride powders, which tests only an order. Over 14 cases, the path's highest point over the free reagent in r²SCAN+rVV10 put 16 of 22 like pairs (73%) in the measured order, where the mark was 75% and chance gives 50%. No other reagent or sort of surface was tested. Si(CH₃)₄, which doesn't react, lay above SiCl₄ on 5 of the 5 fluorides that have both values, where the mark was 5 of 6. No single step's measured barrier was found. RPBE has no dispersion term, so can put a state that dispersion binds, as it does a large adsorbed molecule, far too high. The methods' agreement is therefore also counted without it. A value “on a cluster” is a hybrid's on the slab, corrected to the named method on a cluster that is cut from it, and so isn't independent of that hybrid's. A search with twice the effort and another seed led DFT to a highest saddle or a product over 0.1 eV lower in 8 of 28 repeated cases (by up to 1.19 eV), and to another sort of outcome in 3. On bare oxides alone, it found a lower one in 4 of 7. "}, {"for": ["hfac"], "about": "A model of a step in thermal atomic layer etching. Materials and reagents are varied systematically, so this pair needn't be a known or workable etch. A star marks what is bound to the surface. Each gas is the one written molecule, though some would condense or form dimers, as those of Al and Ga do strongly. Plane-wave PAW DFT on slabs in the DFT code, with no zero-point terms. A learned potential proposed the structures, r²SCAN+rVV10 converged them, and any other method is a single point on those. This sort missed our check against the temperatures at which chlorosilanes begin to exchange Cl for F on fluoride powders, which tests only an order. Over 14 cases, the path's highest point over the free reagent in r²SCAN+rVV10 put 16 of 22 like pairs (73%) in the measured order, where the mark was 75% and chance gives 50%. No other reagent or sort of surface was tested. Si(CH₃)₄, which doesn't react, lay above SiCl₄ on 5 of the 5 fluorides that have both values, where the mark was 5 of 6. No single step's measured barrier was found. RPBE has no dispersion term, so can put a state that dispersion binds, as it does a large adsorbed molecule, far too high. The methods' agreement is therefore also counted without it. A search with twice the effort and another seed led DFT to a highest saddle or a product over 0.1 eV lower in 8 of 28 repeated cases (by up to 1.19 eV), and to another sort of outcome in 3. On bare oxides alone, it found a lower one in 4 of 7. "}], "members": [{"member": "Br", "note": "F* + HBr → Br* + HF. H goes to a terminal F of the same Si atom. It's on the prepared surface, which can rebuild to a lower form. Its own record lists a doubt.", "r²SCAN+rVV10": 1.9, "CCSD(T) on a cluster": 2.22, "HSE06-D3(BJ)": 1.94, "rev-vdW-DF2": 1.8, "RPBE": 1.88, "ωB97M-V": 2.05}, {"member": "Cl", "note": "F* + HCl → Cl* + HF. H goes to a terminal F of the same Si atom. It's on the prepared surface, which can rebuild to a lower form. Its own record lists a doubt.", "r²SCAN+rVV10": 1.86, "CCSD(T) on a cluster": 2.19, "HSE06-D3(BJ)": 1.96, "rev-vdW-DF2": 1.8, "RPBE": 1.87, "ωB97M-V": 2.01}, {"member": "HCOO", "note": "F* + HCOOH → HCOO* + HF. H goes to a terminal F of the same Si atom. In r²SCAN+rVV10 this path's own products lie 0.1 eV above the saddle. It's on the prepared surface, which can rebuild to a lower form. Its own record lists a doubt.", "r²SCAN+rVV10": 1.15, "CCSD(T) on a cluster": 1.25, "HSE06-D3(BJ)": 1.09, "rev-vdW-DF2": 1.01, "RPBE": 1.15, "ωB97M-V": 1.14}, {"member": "I", "note": "F* + HI → I* + HF. H goes to a terminal F of the same Si atom. It's on the prepared surface, which can rebuild to a lower form. Its own record lists a doubt.", "r²SCAN+rVV10": 1.95, "CCSD(T) on a cluster": 2.29, "HSE06-D3(BJ)": 1.99, "rev-vdW-DF2": 1.82, "RPBE": 2.0, "ωB97M-V": 2.11}, {"member": "acac", "note": "F* + Hacac → acac* + HF. acac is acetylacetonate. H goes to a terminal F of the same Si atom. No path was converged up to one of its minima, so a higher saddle may lie there. It's on the prepared surface, which can rebuild to a lower form. Its own record lists a doubt.", "r²SCAN+rVV10": 1.16, "CCSD(T) on a cluster": 1.22, "HSE06-D3(BJ)": 1.17, "rev-vdW-DF2": 1.12, "RPBE": 1.43, "ωB97M-V": 1.07}, {"member": "hfac", "note": "F* + Hhfac → hfac* + HF. hfac is hexafluoroacetylacetonate. H goes to a terminal F of the same Si atom. In r²SCAN+rVV10 this path's own products lie 0.3 eV above the saddle. It's on the prepared surface, which can rebuild to a lower form. Its own record lists a doubt.", "r²SCAN+rVV10": 1.53, "HSE06-D3(BJ)": 1.35, "rev-vdW-DF2": 1.41, "RPBE": 1.82, "ωB97M-V": 1.36}], "agreement": {"margin": 0.03, "all methods but CCSD(T) on a cluster and RPBE": {"on_each_member's_sign": {"agree": 6, "disagree": 0}, "on_each_pair's_order": {"agree": 11, "disagree": 1, "too_close_to_tell": 3}}, "all methods": {"on_each_member's_sign": {"agree": 6, "disagree": 0}, "on_each_pair's_order": {"agree": 11, "disagree": 1, "too_close_to_tell": 3}}, "HSE06-D3(BJ) against r²SCAN+rVV10": {"on_each_member's_sign": {"agree": 6, "disagree": 0}, "on_each_pair's_order": {"agree": 12, "disagree": 0, "too_close_to_tell": 3}, "mean_difference": -0.00833, "mean_absolute_difference_as_percent_of_the_mean_size": 4.5, "mean_absolute_difference_in_changes_between_members_as_percent_of_their_mean_size": 26.4}, "rev-vdW-DF2 against r²SCAN+rVV10": {"on_each_member's_sign": {"agree": 6, "disagree": 0}, "on_each_pair's_order": {"agree": 11, "disagree": 0, "too_close_to_tell": 4}, "mean_difference": -0.0983, "mean_absolute_difference_as_percent_of_the_mean_size": 6.2, "mean_absolute_difference_in_changes_between_members_as_percent_of_their_mean_size": 11.1}, "ωB97M-V against r²SCAN+rVV10": {"on_each_member's_sign": {"agree": 6, "disagree": 0}, "on_each_pair's_order": {"agree": 14, "disagree": 0, "too_close_to_tell": 1}, "mean_difference": 0.0317, "mean_absolute_difference_as_percent_of_the_mean_size": 7.6, "mean_absolute_difference_in_changes_between_members_as_percent_of_their_mean_size": 38.6}, "RPBE against r²SCAN+rVV10": {"on_each_member's_sign": {"agree": 6, "disagree": 0}, "on_each_pair's_order": {"agree": 13, "disagree": 0, "too_close_to_tell": 2}, "mean_difference": 0.1, "mean_absolute_difference_as_percent_of_the_mean_size": 6.7, "mean_absolute_difference_in_changes_between_members_as_percent_of_their_mean_size": 36.6}, "CCSD(T) on a cluster against r²SCAN+rVV10": {"on_each_member's_sign": {"agree": 5, "disagree": 0}, "on_each_pair's_order": {"agree": 8, "disagree": 0, "too_close_to_tell": 2}, "mean_difference": 0.23, "mean_absolute_difference_as_percent_of_the_mean_size": 14.3, "mean_absolute_difference_in_changes_between_members_as_percent_of_their_mean_size": 33.8}}}, {"quantity": "the saddle's energy from the gas, in eV", "methods_and_checks": [{"for": ["Br", "Cl", "HCOO", "I", "acac"], "about": "A model of a step in thermal atomic layer etching. Materials and reagents are varied systematically, so this pair needn't be a known or workable etch. A star marks what is bound to the surface. Each gas is the one written molecule, though some would condense or form dimers, as those of Al and Ga do strongly. Plane-wave PAW DFT on slabs in the DFT code, with no zero-point terms. A learned potential proposed the structures, r²SCAN+rVV10 converged them, and any other method is a single point on those. This sort missed our check against the temperatures at which chlorosilanes begin to exchange Cl for F on fluoride powders, which tests only an order. Over 14 cases, the path's highest point over the free reagent in r²SCAN+rVV10 put 16 of 22 like pairs (73%) in the measured order, where the mark was 75% and chance gives 50%. No other reagent or sort of surface was tested. Si(CH₃)₄, which doesn't react, lay above SiCl₄ on 5 of the 5 fluorides that have both values, where the mark was 5 of 6. No single step's measured barrier was found. RPBE has no dispersion term, so can put a state that dispersion binds, as it does a large adsorbed molecule, far too high. The methods' agreement is therefore also counted without it. A value “on a cluster” is a hybrid's on the slab, corrected to the named method on a cluster that is cut from it, and so isn't independent of that hybrid's. A search with twice the effort and another seed led DFT to a highest saddle or a product over 0.1 eV lower in 8 of 28 repeated cases (by up to 1.19 eV), and to another sort of outcome in 3. On bare oxides alone, it found a lower one in 4 of 7. "}, {"for": ["hfac"], "about": "A model of a step in thermal atomic layer etching. Materials and reagents are varied systematically, so this pair needn't be a known or workable etch. A star marks what is bound to the surface. Each gas is the one written molecule, though some would condense or form dimers, as those of Al and Ga do strongly. Plane-wave PAW DFT on slabs in the DFT code, with no zero-point terms. A learned potential proposed the structures, r²SCAN+rVV10 converged them, and any other method is a single point on those. This sort missed our check against the temperatures at which chlorosilanes begin to exchange Cl for F on fluoride powders, which tests only an order. Over 14 cases, the path's highest point over the free reagent in r²SCAN+rVV10 put 16 of 22 like pairs (73%) in the measured order, where the mark was 75% and chance gives 50%. No other reagent or sort of surface was tested. Si(CH₃)₄, which doesn't react, lay above SiCl₄ on 5 of the 5 fluorides that have both values, where the mark was 5 of 6. No single step's measured barrier was found. RPBE has no dispersion term, so can put a state that dispersion binds, as it does a large adsorbed molecule, far too high. The methods' agreement is therefore also counted without it. A search with twice the effort and another seed led DFT to a highest saddle or a product over 0.1 eV lower in 8 of 28 repeated cases (by up to 1.19 eV), and to another sort of outcome in 3. On bare oxides alone, it found a lower one in 4 of 7. "}], "members": [{"member": "Br", "note": "F* + HBr → Br* + HF. H goes to a terminal F of the same Si atom. It's on the prepared surface, which can rebuild to a lower form. Its own record lists a doubt.", "r²SCAN+rVV10": 1.56, "CCSD(T) on a cluster": 1.88, "HSE06-D3(BJ)": 1.57, "rev-vdW-DF2": 1.53, "RPBE": 1.88, "ωB97M-V": 1.7}, {"member": "Cl", "note": "F* + HCl → Cl* + HF. H goes to a terminal F of the same Si atom. It's on the prepared surface, which can rebuild to a lower form. Its own record lists a doubt.", "r²SCAN+rVV10": 1.58, "CCSD(T) on a cluster": 1.92, "HSE06-D3(BJ)": 1.65, "rev-vdW-DF2": 1.55, "RPBE": 1.87, "ωB97M-V": 1.73}, {"member": "HCOO", "note": "F* + HCOOH → HCOO* + HF. H goes to a terminal F of the same Si atom. In r²SCAN+rVV10 this path's own products lie 0.1 eV above the saddle. It's on the prepared surface, which can rebuild to a lower form. Its own record lists a doubt.", "r²SCAN+rVV10": 0.44, "CCSD(T) on a cluster": 0.66, "HSE06-D3(BJ)": 0.57, "rev-vdW-DF2": 0.54, "RPBE": 1.15, "ωB97M-V": 0.54}, {"member": "I", "note": "F* + HI → I* + HF. H goes to a terminal F of the same Si atom. It's on the prepared surface, which can rebuild to a lower form. Its own record lists a doubt.", "r²SCAN+rVV10": 1.65, "CCSD(T) on a cluster": 1.98, "HSE06-D3(BJ)": 1.6, "rev-vdW-DF2": 1.62, "RPBE": 2.0, "ωB97M-V": 1.78}, {"member": "acac", "note": "F* + Hacac → acac* + HF. acac is acetylacetonate. H goes to a terminal F of the same Si atom. No path was converged up to one of its minima, so a higher saddle may lie there. It's on the prepared surface, which can rebuild to a lower form. Its own record lists a doubt.", "r²SCAN+rVV10": 0.37, "CCSD(T) on a cluster": 0.53, "HSE06-D3(BJ)": 0.49, "rev-vdW-DF2": 0.51, "RPBE": 1.41, "ωB97M-V": 0.38}, {"member": "hfac", "note": "F* + Hhfac → hfac* + HF. hfac is hexafluoroacetylacetonate. H goes to a terminal F of the same Si atom. In r²SCAN+rVV10 this path's own products lie 0.3 eV above the saddle. It's on the prepared surface, which can rebuild to a lower form. Its own record lists a doubt.", "r²SCAN+rVV10": 0.59, "HSE06-D3(BJ)": 0.76, "rev-vdW-DF2": 0.75, "RPBE": 1.82, "ωB97M-V": 0.68}], "agreement": {"margin": 0.03, "all methods but CCSD(T) on a cluster and RPBE": {"on_each_member's_sign": {"agree": 6, "disagree": 0}, "on_each_pair's_order": {"agree": 11, "disagree": 1, "too_close_to_tell": 3}}, "all methods": {"on_each_member's_sign": {"agree": 6, "disagree": 0}, "on_each_pair's_order": {"agree": 11, "disagree": 2, "too_close_to_tell": 2}}, "HSE06-D3(BJ) against r²SCAN+rVV10": {"on_each_member's_sign": {"agree": 6, "disagree": 0}, "on_each_pair's_order": {"agree": 12, "disagree": 1, "too_close_to_tell": 2}, "mean_difference": 0.075, "mean_absolute_difference_as_percent_of_the_mean_size": 8.9, "mean_absolute_difference_in_changes_between_members_as_percent_of_their_mean_size": 14.0}, "rev-vdW-DF2 against r²SCAN+rVV10": {"on_each_member's_sign": {"agree": 6, "disagree": 0}, "on_each_pair's_order": {"agree": 13, "disagree": 0, "too_close_to_tell": 2}, "mean_difference": 0.0517, "mean_absolute_difference_as_percent_of_the_mean_size": 7.9, "mean_absolute_difference_in_changes_between_members_as_percent_of_their_mean_size": 14.7}, "ωB97M-V against r²SCAN+rVV10": {"on_each_member's_sign": {"agree": 6, "disagree": 0}, "on_each_pair's_order": {"agree": 14, "disagree": 0, "too_close_to_tell": 1}, "mean_difference": 0.103, "mean_absolute_difference_as_percent_of_the_mean_size": 10.0, "mean_absolute_difference_in_changes_between_members_as_percent_of_their_mean_size": 8.2}, "RPBE against r²SCAN+rVV10": {"on_each_member's_sign": {"agree": 6, "disagree": 0}, "on_each_pair's_order": {"agree": 13, "disagree": 1, "too_close_to_tell": 1}, "mean_difference": 0.657, "mean_absolute_difference_as_percent_of_the_mean_size": 63.7, "mean_absolute_difference_in_changes_between_members_as_percent_of_their_mean_size": 66.9}, "CCSD(T) on a cluster against r²SCAN+rVV10": {"on_each_member's_sign": {"agree": 5, "disagree": 0}, "on_each_pair's_order": {"agree": 9, "disagree": 0, "too_close_to_tell": 1}, "mean_difference": 0.274, "mean_absolute_difference_as_percent_of_the_mean_size": 24.5, "mean_absolute_difference_in_changes_between_members_as_percent_of_their_mean_size": 12.7}}}, {"quantity": "the adsorption energy, in eV", "methods_and_checks": [{"for": ["Br", "Cl", "HCOO", "I", "acac"], "about": "A model of a step in thermal atomic layer etching. Materials and reagents are varied systematically, so this pair needn't be a known or workable etch. A star marks what is bound to the surface. Each gas is the one written molecule, though some would condense or form dimers, as those of Al and Ga do strongly. Plane-wave PAW DFT on slabs in the DFT code, with no zero-point terms. A learned potential proposed the structures, r²SCAN+rVV10 converged them, and any other method is a single point on those. This sort missed our check against the temperatures at which chlorosilanes begin to exchange Cl for F on fluoride powders, which tests only an order. Over 14 cases, the path's highest point over the free reagent in r²SCAN+rVV10 put 16 of 22 like pairs (73%) in the measured order, where the mark was 75% and chance gives 50%. No other reagent or sort of surface was tested. Si(CH₃)₄, which doesn't react, lay above SiCl₄ on 5 of the 5 fluorides that have both values, where the mark was 5 of 6. No single step's measured barrier was found. RPBE has no dispersion term, so can put a state that dispersion binds, as it does a large adsorbed molecule, far too high. The methods' agreement is therefore also counted without it. A value “on a cluster” is a hybrid's on the slab, corrected to the named method on a cluster that is cut from it, and so isn't independent of that hybrid's. A search with twice the effort and another seed led DFT to a highest saddle or a product over 0.1 eV lower in 8 of 28 repeated cases (by up to 1.19 eV), and to another sort of outcome in 3. On bare oxides alone, it found a lower one in 4 of 7. "}, {"for": ["hfac"], "about": "A model of a step in thermal atomic layer etching. Materials and reagents are varied systematically, so this pair needn't be a known or workable etch. A star marks what is bound to the surface. Each gas is the one written molecule, though some would condense or form dimers, as those of Al and Ga do strongly. Plane-wave PAW DFT on slabs in the DFT code, with no zero-point terms. A learned potential proposed the structures, r²SCAN+rVV10 converged them, and any other method is a single point on those. This sort missed our check against the temperatures at which chlorosilanes begin to exchange Cl for F on fluoride powders, which tests only an order. Over 14 cases, the path's highest point over the free reagent in r²SCAN+rVV10 put 16 of 22 like pairs (73%) in the measured order, where the mark was 75% and chance gives 50%. No other reagent or sort of surface was tested. Si(CH₃)₄, which doesn't react, lay above SiCl₄ on 5 of the 5 fluorides that have both values, where the mark was 5 of 6. No single step's measured barrier was found. RPBE has no dispersion term, so can put a state that dispersion binds, as it does a large adsorbed molecule, far too high. The methods' agreement is therefore also counted without it. A search with twice the effort and another seed led DFT to a highest saddle or a product over 0.1 eV lower in 8 of 28 repeated cases (by up to 1.19 eV), and to another sort of outcome in 3. On bare oxides alone, it found a lower one in 4 of 7. "}], "members": [{"member": "Br", "note": "F* + HBr → Br* + HF. It's on the prepared surface, which can rebuild to a lower form. Its own record lists a doubt.", "r²SCAN+rVV10": -0.34, "CCSD(T) on a cluster": -0.34, "HSE06-D3(BJ)": -0.38, "rev-vdW-DF2": -0.27, "RPBE": 0.24, "ωB97M-V": -0.35}, {"member": "Cl", "note": "F* + HCl → Cl* + HF. It's on the prepared surface, which can rebuild to a lower form. Its own record lists a doubt.", "r²SCAN+rVV10": -0.29, "CCSD(T) on a cluster": -0.27, "HSE06-D3(BJ)": -0.31, "rev-vdW-DF2": -0.25, "RPBE": 0.16, "ωB97M-V": -0.28}, {"member": "HCOO", "note": "F* + HCOOH → HCOO* + HF. It's on the prepared surface, which can rebuild to a lower form. Its own record lists a doubt.", "r²SCAN+rVV10": -0.59, "CCSD(T) on a cluster": -0.59, "HSE06-D3(BJ)": -0.52, "rev-vdW-DF2": -0.47, "RPBE": 0.21, "ωB97M-V": -0.6}, {"member": "I", "note": "F* + HI → I* + HF. It's on the prepared surface, which can rebuild to a lower form. Its own record lists a doubt.", "r²SCAN+rVV10": -0.3, "CCSD(T) on a cluster": -0.31, "HSE06-D3(BJ)": -0.39, "rev-vdW-DF2": -0.21, "RPBE": 0.42, "ωB97M-V": -0.33}, {"member": "acac", "note": "F* + Hacac → acac* + HF. acac is acetylacetonate. It's on the prepared surface, which can rebuild to a lower form. Its own record lists a doubt.", "r²SCAN+rVV10": -0.69, "CCSD(T) on a cluster": -0.69, "HSE06-D3(BJ)": -0.67, "rev-vdW-DF2": -0.57, "RPBE": 0.4, "ωB97M-V": -0.7}, {"member": "hfac", "note": "F* + Hhfac → hfac* + HF. hfac is hexafluoroacetylacetonate. It's on the prepared surface, which can rebuild to a lower form. Its own record lists a doubt.", "r²SCAN+rVV10": -0.69, "HSE06-D3(BJ)": -0.57, "rev-vdW-DF2": -0.52, "RPBE": 0.42, "ωB97M-V": -0.68}], "agreement": {"margin": 0.03, "all methods but CCSD(T) on a cluster and RPBE": {"on_each_member's_sign": {"agree": 6, "disagree": 0}, "on_each_pair's_order": {"agree": 11, "disagree": 1, "too_close_to_tell": 3}}, "all methods": {"on_each_member's_sign": {"agree": 0, "disagree": 6}, "on_each_pair's_order": {"agree": 1, "disagree": 9, "too_close_to_tell": 5}}, "HSE06-D3(BJ) against r²SCAN+rVV10": {"on_each_member's_sign": {"agree": 6, "disagree": 0}, "on_each_pair's_order": {"agree": 12, "disagree": 0, "too_close_to_tell": 3}, "mean_difference": 0.01, "mean_absolute_difference_as_percent_of_the_mean_size": 12.4, "mean_absolute_difference_in_changes_between_members_as_percent_of_their_mean_size": 41.5}, "rev-vdW-DF2 against r²SCAN+rVV10": {"on_each_member's_sign": {"agree": 6, "disagree": 0}, "on_each_pair's_order": {"agree": 12, "disagree": 0, "too_close_to_tell": 3}, "mean_difference": 0.102, "mean_absolute_difference_as_percent_of_the_mean_size": 21.0, "mean_absolute_difference_in_changes_between_members_as_percent_of_their_mean_size": 24.3}, "ωB97M-V against r²SCAN+rVV10": {"on_each_member's_sign": {"agree": 6, "disagree": 0}, "on_each_pair's_order": {"agree": 12, "disagree": 0, "too_close_to_tell": 3}, "mean_difference": -0.00667, "mean_absolute_difference_as_percent_of_the_mean_size": 2.8, "mean_absolute_difference_in_changes_between_members_as_percent_of_their_mean_size": 7.6}, "RPBE against r²SCAN+rVV10": {"on_each_member's_sign": {"agree": 0, "disagree": 6}, "on_each_pair's_order": {"agree": 2, "disagree": 8, "too_close_to_tell": 5}, "mean_difference": 0.792, "mean_absolute_difference_as_percent_of_the_mean_size": 163.8, "mean_absolute_difference_in_changes_between_members_as_percent_of_their_mean_size": 143.6}, "CCSD(T) on a cluster against r²SCAN+rVV10": {"on_each_member's_sign": {"agree": 5, "disagree": 0}, "on_each_pair's_order": {"agree": 8, "disagree": 0, "too_close_to_tell": 2}, "mean_difference": 0.002, "mean_absolute_difference_as_percent_of_the_mean_size": 1.4, "mean_absolute_difference_in_changes_between_members_as_percent_of_their_mean_size": 5.5}}}, {"quantity": "the reaction energy, in eV", "methods_and_checks": [{"for": ["Br", "Cl", "HCOO", "I", "acac"], "about": "A model of a step in thermal atomic layer etching. Materials and reagents are varied systematically, so this pair needn't be a known or workable etch. A star marks what is bound to the surface. Each gas is the one written molecule, though some would condense or form dimers, as those of Al and Ga do strongly. Plane-wave PAW DFT on slabs in the DFT code, with no zero-point terms. A learned potential proposed the structures, r²SCAN+rVV10 converged them, and any other method is a single point on those. This sort missed our check against the temperatures at which chlorosilanes begin to exchange Cl for F on fluoride powders, which tests only an order. Over 14 cases, the path's highest point over the free reagent in r²SCAN+rVV10 put 16 of 22 like pairs (73%) in the measured order, where the mark was 75% and chance gives 50%. No other reagent or sort of surface was tested. Si(CH₃)₄, which doesn't react, lay above SiCl₄ on 5 of the 5 fluorides that have both values, where the mark was 5 of 6. No single step's measured barrier was found. RPBE has no dispersion term, so can put a state that dispersion binds, as it does a large adsorbed molecule, far too high. The methods' agreement is therefore also counted without it. A value “on a cluster” is a hybrid's on the slab, corrected to the named method on a cluster that is cut from it, and so isn't independent of that hybrid's. A search with twice the effort and another seed led DFT to a highest saddle or a product over 0.1 eV lower in 8 of 28 repeated cases (by up to 1.19 eV), and to another sort of outcome in 3. On bare oxides alone, it found a lower one in 4 of 7. "}, {"for": ["hfac"], "about": "A model of a step in thermal atomic layer etching. Materials and reagents are varied systematically, so this pair needn't be a known or workable etch. A star marks what is bound to the surface. Each gas is the one written molecule, though some would condense or form dimers, as those of Al and Ga do strongly. Plane-wave PAW DFT on slabs in the DFT code, with no zero-point terms. A learned potential proposed the structures, r²SCAN+rVV10 converged them, and any other method is a single point on those. This sort missed our check against the temperatures at which chlorosilanes begin to exchange Cl for F on fluoride powders, which tests only an order. Over 14 cases, the path's highest point over the free reagent in r²SCAN+rVV10 put 16 of 22 like pairs (73%) in the measured order, where the mark was 75% and chance gives 50%. No other reagent or sort of surface was tested. Si(CH₃)₄, which doesn't react, lay above SiCl₄ on 5 of the 5 fluorides that have both values, where the mark was 5 of 6. No single step's measured barrier was found. RPBE has no dispersion term, so can put a state that dispersion binds, as it does a large adsorbed molecule, far too high. The methods' agreement is therefore also counted without it. A search with twice the effort and another seed led DFT to a highest saddle or a product over 0.1 eV lower in 8 of 28 repeated cases (by up to 1.19 eV), and to another sort of outcome in 3. On bare oxides alone, it found a lower one in 4 of 7. "}], "members": [{"member": "Br", "note": "F* + HBr → Br* + HF. It's on the prepared surface, which can rebuild to a lower form. Its own record lists a doubt.", "r²SCAN+rVV10": 0.66, "CCSD(T) on a cluster": 0.67, "HSE06-D3(BJ)": 0.52, "rev-vdW-DF2": 0.6, "RPBE": 0.59, "ωB97M-V": 0.62}, {"member": "Cl", "note": "F* + HCl → Cl* + HF. It's on the prepared surface, which can rebuild to a lower form. Its own record lists a doubt.", "r²SCAN+rVV10": 0.57, "CCSD(T) on a cluster": 0.59, "HSE06-D3(BJ)": 0.47, "rev-vdW-DF2": 0.52, "RPBE": 0.52, "ωB97M-V": 0.54}, {"member": "HCOO", "note": "F* + HCOOH → HCOO* + HF. It's on the prepared surface, which can rebuild to a lower form. Its own record lists a doubt.", "r²SCAN+rVV10": 0.55, "CCSD(T) on a cluster": 0.5, "HSE06-D3(BJ)": 0.51, "rev-vdW-DF2": 0.55, "RPBE": 0.74, "ωB97M-V": 0.5}, {"member": "I", "note": "F* + HI → I* + HF. It's on the prepared surface, which can rebuild to a lower form. Its own record lists a doubt.", "r²SCAN+rVV10": 0.81, "CCSD(T) on a cluster": 0.84, "HSE06-D3(BJ)": 0.63, "rev-vdW-DF2": 0.74, "RPBE": 0.73, "ωB97M-V": 0.78}, {"member": "acac", "note": "F* + Hacac → acac* + HF. acac is acetylacetonate. It's on the prepared surface, which can rebuild to a lower form. Its own record lists a doubt.", "r²SCAN+rVV10": 0.47, "CCSD(T) on a cluster": 0.39, "HSE06-D3(BJ)": 0.42, "rev-vdW-DF2": 0.55, "RPBE": 1.43, "ωB97M-V": 0.33}, {"member": "hfac", "note": "F* + Hhfac → hfac* + HF. hfac is hexafluoroacetylacetonate. It's on the prepared surface, which can rebuild to a lower form. The surface after is in the lowest form that was found with the ligand on that atom, and not the path's own. Its own record lists a doubt.", "r²SCAN+rVV10": 0.74, "rev-vdW-DF2": 0.82, "RPBE": 1.38, "HSE06-D3(BJ)": 0.72, "ωB97M-V": 0.57}], "agreement": {"margin": 0.03, "all methods but CCSD(T) on a cluster and RPBE": {"on_each_member's_sign": {"agree": 6, "disagree": 0}, "on_each_pair's_order": {"agree": 8, "disagree": 3, "too_close_to_tell": 4}}, "all methods": {"on_each_member's_sign": {"agree": 6, "disagree": 0}, "on_each_pair's_order": {"agree": 4, "disagree": 9, "too_close_to_tell": 2}}, "HSE06-D3(BJ) against r²SCAN+rVV10": {"on_each_member's_sign": {"agree": 6, "disagree": 0}, "on_each_pair's_order": {"agree": 12, "disagree": 1, "too_close_to_tell": 2}, "mean_difference": -0.0883, "mean_absolute_difference_as_percent_of_the_mean_size": 13.9, "mean_absolute_difference_in_changes_between_members_as_percent_of_their_mean_size": 48.7}, "rev-vdW-DF2 against r²SCAN+rVV10": {"on_each_member's_sign": {"agree": 6, "disagree": 0}, "on_each_pair's_order": {"agree": 11, "disagree": 1, "too_close_to_tell": 3}, "mean_difference": -0.00333, "mean_absolute_difference_as_percent_of_the_mean_size": 8.9, "mean_absolute_difference_in_changes_between_members_as_percent_of_their_mean_size": 51.7}, "ωB97M-V against r²SCAN+rVV10": {"on_each_member's_sign": {"agree": 6, "disagree": 0}, "on_each_pair's_order": {"agree": 12, "disagree": 1, "too_close_to_tell": 2}, "mean_difference": -0.0767, "mean_absolute_difference_as_percent_of_the_mean_size": 12.1, "mean_absolute_difference_in_changes_between_members_as_percent_of_their_mean_size": 44.1}, "RPBE against r²SCAN+rVV10": {"on_each_member's_sign": {"agree": 6, "disagree": 0}, "on_each_pair's_order": {"agree": 6, "disagree": 7, "too_close_to_tell": 2}, "mean_difference": 0.265, "mean_absolute_difference_as_percent_of_the_mean_size": 52.4, "mean_absolute_difference_in_changes_between_members_as_percent_of_their_mean_size": 320.8}, "CCSD(T) on a cluster against r²SCAN+rVV10": {"on_each_member's_sign": {"agree": 5, "disagree": 0}, "on_each_pair's_order": {"agree": 9, "disagree": 0, "too_close_to_tell": 1}, "mean_difference": -0.014, "mean_absolute_difference_as_percent_of_the_mean_size": 6.2, "mean_absolute_difference_in_changes_between_members_as_percent_of_their_mean_size": 36.7}}}]}